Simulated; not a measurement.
{"formula": "Sr2CuSi2O7", "space_group": "P-42_1m", "property": "vacancy", "of": {"defect": "Cu vacancy", "charge": 0}, "method": {"name": "r²SCAN supercell, relaxed in a fixed cell", "program": "dft", "known_error": "In 25 pure metals the vacancy's energy was 0.3 eV from the measured one on average and up to 1.1 eV off, and five vacancies other than O's in compounds with a gap were 0.2 to 1.1 eV too low; no alloy or metallic compound was checked, and of magnetic compounds only two oxides, whose O vacancies were 0.3 and 0.9 eV too high."}, "notes": ["Only the neutral defect was calculated, though in a crystal with a gap a charged one may cost less.", "The remaining notes are on the crystal's structure and ground state.", "r²SCAN can choose the wrong magnetic order, or give one to a crystal that really has none."], "caution": "Some of these results are doubtful; see the notes after them.", "values": {"formation_energy_with_its_atom_put_in_its_element_eV": null, "element_as": null, "change_of_net_moment_muB": null}, "structure": {"cell": {"a": 8.126, "c": 5.048}, "sites": [["Sr", "4e", 0.1662, 0.6662, 0.4919], ["Cu", "2a", 0, 0, 0], ["Si", "4e", 0.3637, 0.8637, 0.0363], ["O", "2c", 0, 0.5, 0.8488], ["O", "4e", 0.3651, 0.8651, 0.7194], ["O", "8f", 0.081, 0.1931, 0.8219]], "relaxed_in": "r²SCAN", "starting_structure": "a calculated one from the Materials Project"}, "ground_state": {"method": "r²SCAN", "program": "dft", "energy_above_hull_meV_per_atom": 37, "magnetic_order": "antiferromagnetic"}, "notes_on_the_results": {"notes": ["Those differ slightly, which adds to the error of any difference between the runs, and can by itself fail a check.", "Its energy isn't settled. Of the 59 atoms over 5.0 Å away, it moves 4 by more than the 0.5 Å that is allowed. The largest such move is O's 0.65 Å, so the supercell may be too small for it, or the crystal unstable. It changes the moments of atoms over 5.0 Å away by up to 0.7 μB, so the supercell has left the crystal's magnetic state. In a supercell of 96 atoms that repeats every 11.5 Å, the calculation gave 4.00 eV for the vacancy, against fcc Cu (space group Fm-3m). The cell's net moment changed by 0.95 μB. A lone vacancy's energy in this crystal may be very different, so nothing here counts as a value. A learned potential (PET-OMat) gave DFT its first guess. Two further starting structures for DFT had a new bond between two of the vacancy's anions. One of those gave the lowest form, though those anions moved apart again.", "The remaining notes are on the crystal's structure and ground state.", "Without a U, the gap in r²SCAN of a compound with moments on an open d shell can be several times too narrow."]}, "run_times": {"this_property": ["The learned potential PET-OMat, relaxations of a supercell with a vacancy (95 atoms, 1 defect position): 4.3 min on 16 vCPUs (AMD EPYC).", "r²SCAN relaxation in a fixed cell (95 atoms, 9 k-points, spin-polarised, 8 steps): 16 min on 16 vCPUs (AMD EPYC).", "r²SCAN single point, 5 runs (spin-polarised): from 14 s (24 atoms, 64 k-points) to 94 s (95 atoms, 16 k-points) on 16 vCPUs (AMD EPYC), summing to 4.5 min.", "r²SCAN single point (24 atoms, 36 k-points, spin-polarised): 30 s on 4 vCPUs (AMD EPYC).", "r²SCAN relaxation in a fixed cell, 3 runs (9 k-points, spin-polarised): from 2.5 min (96 atoms, 8 steps) to 5.9 min (95 atoms, 16 steps) on 16 vCPUs (AMD EPYC), summing to 12 min.", "Together these used 9.7 vCPU-hours.", "Its runs, timed or not, include those on the perfect crystal, but not any shared ones behind its element's energy."]}}